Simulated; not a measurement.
{"formula": "Y2RuSi2", "space_group": "C2/m", "property": "magnetic moments under pressure", "method": {"name": "r²SCAN, from cells of slightly less and more volume with the shape and atoms relaxed, at 0 K", "program": "dft", "known_error": "In our tests of r²SCAN on three strongly magnetic metals, the net moment's fall with pressure was within 12% of the measured one in two of them, but three times too small in YFe₂, and in 29 crystals whose d ln m/d ln V was 1 or more, another meta-GGA found no magnetic order in half, and typically differed by a factor of two in the rest."}, "caution": "The crystal's structure or ground state is in some doubt; see the notes after the results.", "values": {"log_moment_slope_with_log_volume": -1.55, "hydrostatic_bulk_modulus_GPa": 107}, "structure": {"cell": {"a": 10.661, "b": 4.212, "c": 10.07, "beta": 119.02}, "sites": [["Y", "4i", 0.0044, 0, 0.1761], ["Y", "4i", 0.1865, 0, 0.6073], ["Ru", "4i", 0.2708, 0, 0.1246], ["Si", "4i", 0.3503, 0, 0.9369], ["Si", "4i", 0.4981, 0, 0.6242]], "relaxed_in": "r²SCAN", "starting_structure": "a calculated one, made by putting other elements into a structure from the Materials Project or the Crystallography Open Database and relaxing it with the learned potential PET-OMat"}, "ground_state": {"method": "r²SCAN", "program": "dft", "energy_above_hull_meV_per_atom": 0, "magnetic_order": "ferromagnetic"}, "notes_on_the_results": {"notes": ["With 2% less and more volume (steps of 0.02 in ln V), and the shape and atoms relaxed, in the same magnetic order, the pressure changes by +2.24 and −2.04 GPa, which is a bulk modulus of 107 GPa. Each 1% of volume changes a by 0.43%, b by 0.27% and c by 0.29%, and the angles too.", "The integral of the spin density's size, which is 0.09 μB per atom, changes by +3.17% when squeezed and by −3.02% when stretched, so d ln m/d ln V is −1.55. The net moment changes by +0.013 and −0.012 μB per formula unit.", "The remaining notes are on the crystal's structure and ground state.", "DFT often gives a metal weak moments that the real one lacks, so this one's may not be real."]}, "run_times": {"this_property": ["r²SCAN relaxation in a fixed cell, 9 runs (10 atoms, 480 k-points, spin-polarised): from 38 s (3 steps) to 74 s (5 steps) on 16 vCPUs, summing to 8.3 min."]}}